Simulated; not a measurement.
{"formula": "USF", "space_group": "P4/nmm", "property": "band gap", "method": {"name": "HSE06, without phonons or spin–orbit coupling", "program": "dft", "known_error": "In our tests HSE06 left no gap in two magnets that are measured to have one of about 1 eV or more."}, "notes": ["The calculation keeps the crystal's symmetry, so it could miss a gap that needs orbitals or charges to order, or atoms to pair.", "The remaining notes are on the crystal's structure and ground state.", "A partly filled 5f shell has several states in r²SCAN, and a calculation can end in one that is up to 0.1 eV per atom above the lowest, with another gap and another ranking of the magnetic orders.", "The ground state's moments on uranium are the spins alone, without the orbital moments that spin–orbit coupling brings. The real moments on uranium, and their order, may be quite different, or they may vanish.", "r²SCAN puts the filled 5f levels of uranium too high and the empty ones too low, which can close a gap, and then makes its magnetic order unreliable.", "Without a U, r²SCAN can turn an insulating oxide or halide with moments into a metal.", "r²SCAN can give a metal moments that are too large, or that the real one lacks, and can choose the wrong order."], "caution": "Some of these results are doubtful; see the notes after them.", "values": {"band_gap_eV": 0.0}, "structure": {"origin_choice": 2, "cell": {"a": 3.933, "c": 7.033}, "sites": [["U", "2c", 0.25, 0.25, 0.2373], ["S", "2c", 0.25, 0.25, 0.6491], ["F", "2a", 0.75, 0.25, 0]], "relaxed_in": "r²SCAN", "starting_structure": "a calculated one from the Alexandria database"}, "ground_state": {"method": "r²SCAN", "program": "dft", "energy_above_hull_meV_per_atom": 0, "band_gap_eV": 0.0, "band_gap_with_spin_orbit_eV": 0.0, "magnetic_order": "ferromagnetic", "kind_of_order_is_decided_in_this_method": false}, "notes_on_the_results": {"notes": ["The bands touch, cross or nearly do, so any gap is under 0.05 eV.", "The band edges aren't followed once the gap has closed, so how far the bands overlap or have crossed is unknown.", "It isn't counted as a half-metal in HSE06: the minority spin has a gap of 2.71 eV, but the Fermi level lies at or beyond its upper edge.", "HSE06's state is the lower of two that were found with the d or f orbitals filled differently, by 2 meV per atom.", "The remaining notes are on the crystal's structure and ground state.", "The magnetic order is undecided, since the lowest states are too close to rank with confidence."]}, "run_times": {"this_property": ["HSE06 single point with band energies, 5 runs (12 atoms, 64 k-points, spin-polarised): from 5.8 min to 49 min (both of those: bands at 5 k-points) on 16 vCPUs (Intel Xeon), summing to 2.8 h.", "PBEsol+U single point, 3 runs (12 atoms, 12 k-points, spin-polarised): 26 to 36 s each on 4 vCPUs (Intel Xeon), summing to 91 s.", "PBEsol+U search for the lowest filling of the orbitals (12 atoms, 12 k-points, spin-polarised, light settings): 26 s on 4 vCPUs (Intel Xeon).", "Together these used 44 vCPU-hours."]}}